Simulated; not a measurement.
{"film": "amorphous In–Ga–Zn oxide (In:Ga:Zn = 2:1:3)", "defect": "two H in an oxygen vacancy", "method": "Plane-wave PAW DFT in VASP 6.6.1, with the potentials In_d, Ga_d_GW, Zn, O and H, at 450 eV, in a periodic amorphous cell of about 72 metal atoms, made self-consistent at the one k-point (¼, ¼, ¼). Each run begins with a rough one in PBEsol, which in a charged cell gives a BRMIX warning, as it starts from neutral atoms. Every run is a single point at a structure that r²SCAN relaxed in our DFT code, in a cell that a learned potential had quenched. A defect's structure is a minimum from a search about one site. It needn't be the lowest there, nor its charge the stable one. The cell has one defect for about 100 O, and a uniform background cancels any charge. Its O are matched to the perfect film's by the least movement, which also names any vacant site, and a distance from the defect is from the nearest of that site and its H. r²SCAN and LAK are meta-GGAs, and HSE06 is a screened hybrid. A quadrupole coupling, as NMR sees it, is C_Q = eQV_zz/h, where V_zz is the largest principal value in size of the electric field gradient at the nucleus, with the atoms at rest and no spin. η is that tensor's asymmetry, from 0 to 1, and near 1 the sign of C_Q means little. Q is 2.85783 for ²H, −25.58 for ¹⁷O, 772 for ¹¹⁵In, 107 for ⁷¹Ga and 122 for ⁶⁷Zn, in mb (Pyykkö, Mol. Phys. 116, 1328, 2018), the last good to 8%. The cores are frozen, so their polarisation is left out. The atoms described are any H, any hydroxyl's O, the nearest metal to any H on metal and, where electrons are trapped, the nearby metal or pair of metals whose spheres gain most s electrons in r²SCAN. Beside an H, those must also match the metals that hold the electrons in our DFT code. If that leaves no O or no metal, the most changed one is added, which is that within 4 Å whose 1s level the defect moves most, up or down. In, Ga and Zn count as bonded to O within 2.65, 2.35 and 2.5 Å, and to H within 2.45, 2.2 and 2.25, and H to O within 1.3.", "film's_making": "The film is modelled by 7 cubic, periodic and stoichiometric cells of 162 atoms, with no surface and no hydrogen of their own. A learned potential cooled each from a melt, at 10 K/ps from 1,900 to 700 K, at no pressure. 3 more of this film's cells were dropped for beginning to crystallise. r²SCAN relaxed the cells to zero pressure, though a cube keeps a shear stress of about 1 GPa, and aged them: it put a vacancy (neutral, and +2) or a proton at each O, or a hydride beside each metal atom, relaxed, undid that and relaxed again, and kept any form that was over 0.04 eV lower with no O–O or metal–metal bond. A wider search can still find lower ones. A sputtered or ALD film isn't made so, and its structure may differ.", "known_errors": "Against PySCF's r²SCAN with all electrons in 11 small molecules, the gradients at In, Ga and Zn were on average 10 to 12% too small with the usual potentials, and 2 to 4% with semicore ones, which free the next s and p shells. With either they were about 4% too small at O, and 3% too large at H. In four cells of amorphous InGaZnO₄, semicore potentials raised In's by 10%, Ga's by 9% and Zn's by 4%. No value here is corrected for that. In five defects' cells with the usual potentials, a cutoff of 600 eV or four k-points moved an element's in r²SCAN by under 1% on average. No larger cell was tried, and no second code has repeated a film.", "lab_check": "Against seven measured couplings of Zn, Ga and O in crystalline oxides and hydroxides, r²SCAN's median miss was 20%, which misses our bar of 15%, LAK's 20% and HSE06's 18%. r²SCAN's were 20 to 26% too small at three Ga, 43% at the one Zn, and up to 17% too large at three O. With semicore potentials, which we tried afterwards, its median miss was 18%. We found none at In or H, or in a film.", "series": "Quadrupole couplings: pairs of H in oxygen vacancies in amorphous In–Ga–Zn oxide (In:Ga:Zn = 2:1:3)", "cell": {"name": "cell 7, site 161", "atoms_with_no_defect": "In24 Ga12 Zn36 O90", "side_Å": 12.76, "film's_density_g/cm³": 6.06}, "charge": "0", "hydrogen_is": "two H on metals", "metals_about_the_vacant_site_in_the_perfect_film": "In2Zn2", "atoms_within_4_Å_of_the_defect_or_described_below,_by_their_numbers_in_this_cell,_xyz_in_Å": "the vacant site: 0.67 1.53 -0.63; H 161: 0.00 0.00 0.00; H 162: 1.01 1.93 -0.85; Zn 56: 1.27 -0.10 0.97; Zn 60: -0.36 -1.80 -0.36; In 11: 1.37 1.88 -2.72; In 9: 0.29 3.66 -0.35; O 75: -2.02 -0.60 -1.22; O 100: 1.67 -1.87 0.02; O 120: -2.05 1.15 1.11; O 138: 3.34 2.86 -1.72; Zn 61: 3.30 2.77 0.30; O 96: 0.94 4.11 -2.44; O 93: 0.14 3.13 1.63; Zn 63: -2.37 1.34 -0.85; O 104: -1.31 -2.13 1.37; O 150: -1.59 3.15 -1.32; Ga 29: -2.21 -0.53 1.80; O 121: 2.16 -0.07 -2.65; O 117: 3.04 0.94 1.17; O 133: 2.23 4.50 0.23; O 140: 0.95 -0.31 2.92; O 94: -0.50 1.10 -3.46; Zn 44: -1.14 -0.66 -2.98; Zn 57: 2.91 -1.44 -1.46; Ga 24: -1.58 2.66 2.07; In 12: 2.73 5.05 -1.90; O 146: -0.46 -3.49 -1.29; O 111: 2.21 2.35 -4.58", "nuclei": [{"nucleus": "²H of atom 161", "is": "an H on metal", "neighbours_(and_how_many_O_each_metal_has)": "Zn at 1.60 Å (3 O), Zn at 1.87 Å (4 O); nearest O at 2.43 and 2.51 Å", "C_Q_MHz": {"r²SCAN": 0.051, "LAK": 0.052, "HSE06": 0.052}, "η": {"r²SCAN": 0.56, "LAK": 0.55, "HSE06": 0.59}}, {"nucleus": "²H of atom 162", "is": "an H on metal", "neighbours_(and_how_many_O_each_metal_has)": "In at 1.90 Å (5 O), In at 1.93 Å (5 O); nearest O at 2.66 and 2.70 Å", "C_Q_MHz": {"r²SCAN": 0.037, "LAK": 0.039, "HSE06": 0.039}, "η": {"r²SCAN": 0.74, "LAK": 0.74, "HSE06": 0.73}}, {"nucleus": "¹⁷O of atom 100", "is": "the most changed O within 4 Å", "neighbours_(and_how_many_O_each_metal_has)": "Zn at 1.86 Å (3 O), Zn at 1.97 Å (4 O), Zn at 2.05 Å (3 O), Zn at 2.07 Å (4 O)", "from_the_defect_Å": 2.51, "in_the_perfect_film": "Zn at 1.93 Å (3 O), Zn at 1.99 Å (4 O), Zn at 2.03 Å (4 O), Zn at 2.04 Å (4 O)", "moved_from_there_Å": 0.38, "in_the_perfect_film_in_r²SCAN": {"C_Q_MHz": -2.52, "η": 0.41}, "C_Q_MHz": {"r²SCAN": -1.27, "LAK": -1.22, "HSE06": -1.31}, "η": {"r²SCAN": 0.78, "LAK": 0.74, "HSE06": 0.88}}, {"nucleus": "⁶⁷Zn of atom 56", "is": "the nearest metal to an H on metal", "neighbours": "O at 1.99, 2.05 and 2.06 Å; H at 1.60 Å; nearest metal Zn at 2.70 Å", "from_the_defect_Å": 1.6, "in_the_perfect_film": "O at 1.98, 2.03, 2.04 and 2.09 Å; nearest metal Zn at 3.07 Å", "moved_from_there_Å": 0.43, "in_the_perfect_film_in_r²SCAN": {"C_Q_MHz": -17.6, "η": 0.74}, "C_Q_MHz": {"r²SCAN": -21.9, "LAK": -22.4, "HSE06": -23.1}, "η": {"r²SCAN": 0.64, "LAK": 0.64, "HSE06": 0.61}}, {"nucleus": "¹¹⁵In of atom 11", "is": "the nearest metal to an H on metal", "neighbours": "O at 2.10, 2.11, 2.15, 2.29 and 2.42 Å; H at 1.90 Å; nearest metal In at 3.15 Å", "from_the_defect_Å": 1.9, "in_the_perfect_film": "O at 2.09, 2.12, 2.17, 2.23, 2.26 and 2.35 Å; nearest metal In at 3.21 Å", "moved_from_there_Å": 0.08, "in_the_perfect_film_in_r²SCAN": {"C_Q_MHz": 170, "η": 0.37}, "C_Q_MHz": {"r²SCAN": -138, "LAK": -139, "HSE06": 141}, "η": {"r²SCAN": 0.99, "LAK": 0.96, "HSE06": 0.99}}], "other_atoms_within_4_Å": {"columns": "the atom (and its neighbours), its distance from the defect in Å, C_Q in MHz in the perfect film in r²SCAN, the same here in r²SCAN, LAK and HSE06, and η here in r²SCAN", "rows": ["Zn 60 (4 O and 1 H, was 4 O) 1.87 13.7 15.6 16.1 16.2 0.93", "In 9 (5 O and 1 H, was 6 O) 1.93 -158 -123 -120 -130 0.55", "O 75 (Zn4) 2.43 2.05 2.70 2.71 2.70 0.17", "O 120 (Ga2Zn) 2.60 5.49 6.05 5.66 6.25 0.65", "O 138 (In2GaZn) 2.66 -2.85 -2.63 -2.49 -2.71 0.29", "Zn 61 (4 O) 2.70 18.8 15.4 15.7 15.6 0.30", "O 96 (In4) 2.70 2.01 2.49 2.29 2.59 0.68", "O 93 (In2Ga) 2.82 3.95 3.77 3.47 3.99 0.40", "Zn 63 (4 O, was 5 O) 2.85 -16.1 -17.0 -17.3 -17.8 0.67", "O 104 (InGaZn2) 2.85 -2.02 -2.34 -2.32 -2.38 0.86", "O 150 (In3Zn) 2.86 -1.86 1.80 1.62 1.94 0.79", "Ga 29 (4 O) 2.90 21.0 19.2 19.2 19.9 0.82", "O 121 (InGaZn) 2.93 4.83 4.95 4.59 5.19 0.30", "O 117 (InGaZn2) 3.03 2.72 2.22 2.14 2.30 0.61", "O 133 (In3Zn) 3.04 2.13 2.19 2.05 2.31 0.61", "O 140 (In3Zn) 3.09 3.63 4.26 4.00 4.49 0.34", "O 94 (InZn2, was InZn3) 3.09 3.74 5.07 4.76 5.27 0.43", "Zn 44 (4 O) 3.25 24.2 30.1 30.6 30.5 0.19", "Zn 57 (4 O) 3.56 -25.5 22.3 22.7 22.8 0.81", "Ga 24 (4 O) 3.69 -6.4 8.3 8.1 8.4 0.59", "In 12 (6 O) 3.71 -193 -228 -228 -240 0.90", "O 146 (In2Zn) 3.75 4.52 4.95 4.48 5.28 0.23", "O 111 (InGaZn) 3.94 4.85 4.88 4.45 5.14 0.59"]}, "run_times": ["r²SCAN ground state, with core levels and field gradients, in VASP, 2 runs (162 to 163 atoms): 465 to 606 s each on 16 vCPUs (Intel Xeon).", "LAK ground state, with core levels and field gradients, in VASP (163 atoms): 710 s on 16 vCPUs (AMD EPYC).", "HSE06 ground state, with core levels and field gradients, in VASP (163 atoms): 3,133 s on 16 vCPUs (AMD EPYC)."]}